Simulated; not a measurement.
{"formula": "C8H14O2N2", "space_group": "P-1", "property": "band gap", "method": {"name": "HSE06, without phonons or spin–orbit coupling, but for the values that name the coupling", "program": "dft", "known_error": "In our tests on crystals of molecules or rare-gas atoms, HSE06's gap was 2 to 4.6 eV narrower than our G₀W₀'s and 3.8 narrower than one measured band gap, though 0.3 above one edge of absorption."}, "notes": ["HSE06's band edges were sought on its k-mesh, at points where the ground state's bands lie at or near their edges, and where its own levels pointed to a narrower gap. So a place that symmetry doesn't fix is usually taken from those bands, and is only rough.", "Coordinates of k are in the reciprocal axes of the conventional cell."], "structure": {"cell": {"a": 5.427, "b": 5.657, "c": 7.88, "alpha": 93.69, "beta": 107.52, "gamma": 113.83}, "sites": [["C", "2i", 0.0298, 0.161, 0.2556], ["C", "2i", 0.0791, 0.6478, 0.6873], ["C", "2i", 0.1721, 0.6252, 0.3937], ["C", "2i", 0.3028, 0.6286, 0.8521], ["H", "2i", 0.1111, 0.2184, 0.1466], ["H", "2i", 0.1476, 1.0385, 0.7931], ["H", "2i", 0.2015, 0.1592, 0.3706], ["H", "2i", 0.213, 0.5668, 0.9571], ["H", "2i", 0.3797, 0.4912, 0.8112], ["H", "2i", 0.3878, 0.9369, 0.6059], ["H", "2i", 0.4872, 0.8235, 0.9088], ["O", "2i", 0.3232, 0.7288, 0.303], ["N", "2i", 0.2181, 0.7494, 0.5575]], "relaxed_in": "r²SCAN+rVV10", "starting_structure": "a measured one from the Crystallography Open Database"}, "values": {"band_gap_eV": 6.23, "gap_type": "indirect", "valence_top_at": "zone-boundary point k = (0.5, 0, 0)", "conduction_bottom_at": "Γ", "least_direct_gap_eV": 6.4, "least_direct_gap_at": "near k = (0.47, 0.08, −0.14)", "band_gap_with_spin_orbit_eV": 6.23}, "ground_state": {"method": "r²SCAN+rVV10", "program": "dft", "energy_above_hull_meV_per_atom": 93, "band_gap_eV": 4.96, "magnetic_order": "none"}, "notes_on_the_results": {"notes": ["Spin–orbit coupling doesn't change the gap in r²SCAN on this structure, and so is taken not to change HSE06's.", "The remaining notes are on the crystal's structure and ground state.", "Its volume ends 8% smaller than in the measured structure from which it began. The calculation leaves out thermal and zero-point expansion."]}, "run_times": {"this_property": ["HSE06 single point with band energies (26 atoms, 36 k-points, bands at 8 k-points): 28 s on 16 vCPUs (Intel Xeon).", "r²SCAN single point, 2 runs (26 atoms): 5 s (60 k-points) and 11 s (192 k-points) on 16 vCPUs (Intel Xeon).", "r²SCAN single point with band energies, 3 runs (26 atoms, 60 k-points): from 7 s (bands at 38 k-points) to 13 s (bands at 45 k-points) on 16 vCPUs (Intel Xeon), summing to 32 s.", "r²SCAN+SOC single point with band energies (26 atoms, 60 k-points, with a search for the band edges over many further k-points): 16 s on 16 vCPUs (Intel Xeon).", "Together these used 25 vCPU-minutes.", "Of these, the runs added for a study of the band edges with spin–orbit coupling (methods run: r²SCAN, r²SCAN+SOC) used 17 vCPU-minutes.", "A calculation may also rest on runs that weren't added for it."]}}